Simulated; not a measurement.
{"formula": "BaFe2P2", "space_group": "I4/mmm", "property": "phonon-limited electrical resistivity", "method": {"name": "An attempt at harmonic phonons and their coupling to the electrons by linear response in r²SCAN, without spin–orbit coupling, and then at the Boltzmann equation, whose result our own script scales to the converged plasma energy", "program": "dft", "known_error": "In our tests it gave 0.35 to 1.6 times the measured resistivities of 37 compounds, and typically 0.85 times."}, "notes": ["The DFT code relaxed the crystal again in r²SCAN, where its volume is 8.1% smaller and its atoms move by up to 0.12 Å. Linear response gave its harmonic phonons and their coupling to the electrons, on a mesh that stands for a supercell 11 Å wide. The electrons' smearing of 0.4 eV, with which the phonons were calculated, can hide a weak charge-density wave. For the sums over the Fermi surface, the phonons and their coupling were interpolated onto a much denser mesh.", "Spin fluctuations are left out, and if they are strong here they would add to the resistivity.", "The remaining notes are on the crystal's structure and ground state.", "In square sheets of Fe in tetrahedra, r²SCAN gives moments that are too large, and often a gap. Real crystals with such sheets are mostly metals, with smaller moments or, as in FeSe and LiFeAs, no magnetic order.", "r²SCAN can give a metal moments that are too large, or that the real one lacks, and can choose the wrong order."], "caution": "Some of these results are doubtful; see the notes after them.", "structure": {"cell": {"a": 3.899, "c": 12.69}, "sites": [["Ba", "2a", 0, 0, 0], ["Fe", "4d", 0, 0.5, 0.25], ["P", "4e", 0, 0, 0.3472]], "relaxed_in": "r²SCAN", "starting_structure": "a measured one from the Crystallography Open Database"}, "values": {"resistivity_300K_microohm_cm": null}, "ground_state": {"method": "r²SCAN", "program": "dft", "energy_above_hull_meV_per_atom": 0, "magnetic_order": "antiferromagnetic"}, "notes_on_the_results": {"notes": ["No value is given. The ground state has moments, which a run in PBEsol didn't keep, and this calculation is of the crystal without them.", "The run for the linear response has 3.9 times as many states at the Fermi level as the ground state's, so its coupling could be that of another state. Relaxed again, its volume is 8.1% smaller and its atoms move by up to 0.12 Å. The run's numbers follow all the same. They may be far off.", "By the Boltzmann equation, phonons give a perfect crystal 20.8 μΩ cm at 300 K, as the inverse of its mean conductivity. It is 17.3 in the plane of a and b, and 35.3 along c.", "Carriers, in r²SCAN: a plasma energy of 3.07 eV, 0.50 states per eV per atom at the Fermi level, and a root mean square speed of 0.36 × 10⁶ m/s. The plasma energy is a root mean square over directions. It is 3.41 in the plane of a and b, and 2.23 along c.", "Scattering: λ = 0.18, and λ_tr = 0.20 with each collision counted by how much it turns the current. Half of λ_tr comes from phonons under 28.5 meV. The lifetime, by Drude's formula, is 24.9 fs.", "In μΩ cm, the resistivity is 1207 λ_tr over the square of the plasma energy in eV, times 0.89 for how fully 300 K excites the phonons, and times 0.92 for the rest: the current favours the states that scatter least, and the bands change within kT of the Fermi level. With only the temperature and the phonons' excitation changed, as in Ziman's formula, it rises by 0.405% per K at 300 K, and falls to 2.16 μΩ cm at 77 K, where that formula errs high. Half of the resistivity at 77 K comes from phonons under 17.5 meV.", "The mean free path, weighted by the current, is 9.81 nm. A square wire 8 nm wide along a, the best of three directions at right angles, would have 34.4 μΩ cm, if its walls scatter every electron diffusely. Wires in other directions may differ: in our two tests on cubic metals, they gave up to 7% more in NiAl, and about twice as much in ReO₃.", "By Drude's formula, the resistivity is scaled from the plasma energy on the Fermi surface's mesh to the converged one. The mean free path isn't scaled, and its change with the mesh isn't given. With an eighth of the points on the mesh for the Fermi surface, the resistivity comes out within 1%, and the wire's differs by under 1%. The full mesh's density of states is within 3% of the converged one. The phonons' own mesh wasn't refined. The phonons were calculated directly at none of the wavevectors that would double the primitive cell, so an instability there could be missed.", "The remaining notes are on the crystal's structure and ground state.", "Its volume ends 5% larger than in the measured structure from which it began, which is beyond the usual error.", "In its magnetic order, a distortion strains the crystal by up to 1.8%, which is averaged out in the structure that is given."]}, "run_times": {"this_property": ["r²SCAN single point, 2 runs (5 atoms): 3 s (100 k-points) and 9 s (972 k-points) on 4 vCPUs (AMD EPYC).", "r²SCAN relaxation (5 atoms, 400 k-points, 6 steps): 14 s on 4 vCPUs (Intel Xeon).", "r²SCAN DFPT electron–phonon coupling with its ground state, Boltzmann resistivity and Eliashberg equations (5 atoms, 9×9×9 k-mesh, 3×3×3 q-mesh, 22×22×22 fine k- and q-mesh): 25 min on 60 vCPUs (Intel Xeon).", "Together these used 25 vCPU-hours."]}}